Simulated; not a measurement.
{"formula": "MnGeO3", "space_group": "Pbca", "property": "sound speeds, the Debye temperature, and rough estimates of the thermal conductivity", "method": {"name": "Christoffel's equation for sound, starting from the crystal as relaxed in vdW-DF2", "program": "VASP 6.6.1", "in_general": "The elastic constants, from strained cells in the ground state's own method, give the speeds and the Debye temperature. Cahill's model gives the conductivity of a glass, and Slack's formula a rough one for the crystal, with no scattering calculated and the anharmonicity guessed from Poisson's ratio. In our test on 51 measured crystals, with r²SCAN's elastic constants, Slack's was typically off by a factor of 2.6, either way. The ground state's own program gives the stresses. Our own scripts fit the elastic constants to them, and apply the published formulas."}, "values": {"longitudinal_sound_speed_of_a_polycrystal_in_km/s": null, "shear_sound_speed_of_a_polycrystal_in_km/s": null, "Debye_mean_of_the_sound_speeds_in_km/s": null, "highest_sound_speed_in_any_direction_in_km/s": null, "lowest_sound_speed_in_any_direction_in_km/s": null, "acoustic_impedance_of_a_polycrystal_in_MRayl": null, "Debye_temperature_from_the_elastic_constants_in_K": null, "least_lattice_thermal_conductivity_at_300_K_by_Cahill's_model_in_W/(m_K)": null, "lattice_thermal_conductivity_at_300_K_by_Slack's_formula_in_W/(m_K)": null}, "structure": {"cell": {"a": 5.622, "b": 19.805, "c": 9.506}, "sites": [["Mn", "8c", 0.1357, 0.1235, 0.1497], ["Mn", "8c", 0.1458, 0.1218, 0.5109], ["Ge", "8c", 0.0461, 0.7289, 0.6577], ["Ge", "8c", 0.1993, 0.0278, 0.8362], ["O", "8c", 0.0336, 0.6802, 0.1612], ["O", "8c", 0.0527, 0.6876, 0.4908], ["O", "8c", 0.1177, 0.5549, 0.6819], ["O", "8c", 0.1772, 0.5703, 0.9843], ["O", "8c", 0.1651, 0.1933, 0.7169], ["O", "8c", 0.1964, 0.5637, 0.3381]], "relaxed_in": "vdW-DF2", "starting_structure": "a calculated one from the Materials Project"}, "notes_on_the_results": {"notes": ["Sound, from the elastic constants by VASP's vdW-DF2: not settled, since a strained cell's calculation failed."]}, "run_times": {"this_calculation": ["The learned potential PET-OMat, finite-difference Hessian to precondition DFT's relaxation (80 atoms): 34 s on 4 vCPUs (AMD EPYC).", "VASP, vdW-DF2 relaxation in a fixed cell for the elastic constants, unfinished (80 atoms, 120 k-points, spin-polarised): 5.0 h on 32 vCPUs (AMD EPYC).", "Together these used 160 vCPU-hours."]}}